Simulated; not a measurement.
{"formula": "HfSi2", "space_group": "Cmcm", "property": "shifts of the vibrations at Γ with pressure", "method": {"name": "harmonic modes at Γ, from force constants by perturbation theory in r²SCAN, in cells with 2% less and more volume, with the shape and atoms relaxed", "program": "The DFT code, with our own scripts for the modes and their slopes", "known_error": "In our only test on a metal, Sb, the slope was nearly twice the measured one, while in 14 insulators without moments, half of 62 measured slopes, all under 10 cm⁻¹ per GPa, were met within 0.4."}, "notes": ["A Grüneisen parameter is −d ln ν/d ln V, and a slope is that times the frequency over the bulk modulus, both at zero pressure and 0 K.", "In our tests, two codes' Grüneisen parameters differed by up to 0.15 for lines above 170 cm⁻¹, and mostly by up to 0.4 for those from 90 to 150, and none under 90 was compared. For a line near 90 cm⁻¹ that pressure softens fast, they were −5.9 and −4.4.", "The k-points can move a metal's low modes far: in our tests a denser mesh raised one by half in one metal, and made a large imaginary one real in another.", "The values leave out spin–orbit coupling."], "caution": "Some of these results are doubtful; see the notes after them.", "values": {"highest_mode_slope_cm-1_per_GPa": 4.2, "highest_mode_gruneisen_parameter": 1.21, "least_gruneisen_parameter_of_modes_from_50_cm-1": 1.08, "modes": [{"frequency_cm-1": 111, "symmetry": "B3g", "allowed_in": "Raman", "gruneisen_parameter": 2.5, "slope_cm-1_per_GPa": 2.1, "kinetic_energy_and_motion": "Hf 97%"}, {"frequency_cm-1": 116, "symmetry": "B1g", "allowed_in": "Raman", "gruneisen_parameter": 2.1, "slope_cm-1_per_GPa": 1.9, "kinetic_energy_and_motion": "Hf 92%"}, {"frequency_cm-1": 154, "symmetry": "Ag", "allowed_in": "Raman", "gruneisen_parameter": 2.2, "slope_cm-1_per_GPa": 2.5, "kinetic_energy_and_motion": "Hf 100%"}, {"frequency_cm-1": 191, "symmetry": "B3u", "allowed_in": "infrared", "gruneisen_parameter": 1.38, "slope_cm-1_per_GPa": 2.0, "kinetic_energy_and_motion": "Si 91%"}, {"frequency_cm-1": 195, "symmetry": "B1u", "allowed_in": "infrared", "gruneisen_parameter": 1.36, "slope_cm-1_per_GPa": 2.0, "kinetic_energy_and_motion": "Si 92%"}, {"frequency_cm-1": 205, "symmetry": "B2u", "allowed_in": "infrared", "gruneisen_parameter": 1.08, "slope_cm-1_per_GPa": 1.7, "kinetic_energy_and_motion": "Si 87%"}, {"frequency_cm-1": 280, "symmetry": "B1g", "allowed_in": "Raman", "gruneisen_parameter": 2.24, "slope_cm-1_per_GPa": 4.8, "kinetic_energy_and_motion": "Si 99%; stretches Si–Si"}, {"frequency_cm-1": 292, "symmetry": "B3g", "allowed_in": "Raman", "gruneisen_parameter": 2.2, "slope_cm-1_per_GPa": 4.9, "kinetic_energy_and_motion": "Si 100%; stretches Si–Si"}, {"frequency_cm-1": 306, "symmetry": "Ag", "allowed_in": "Raman", "gruneisen_parameter": 1.12, "slope_cm-1_per_GPa": 2.6, "kinetic_energy_and_motion": "Si 100%"}, {"frequency_cm-1": 313, "symmetry": "B2u", "allowed_in": "infrared", "gruneisen_parameter": 1.45, "slope_cm-1_per_GPa": 3.5, "kinetic_energy_and_motion": "Si 89%"}, {"frequency_cm-1": 317, "symmetry": "B1u", "allowed_in": "infrared", "gruneisen_parameter": 1.75, "slope_cm-1_per_GPa": 4.2, "kinetic_energy_and_motion": "Si 84%, Hf 16%"}, {"frequency_cm-1": 327, "symmetry": "B3u", "allowed_in": "infrared", "gruneisen_parameter": 1.94, "slope_cm-1_per_GPa": 4.8, "kinetic_energy_and_motion": "Si 85%"}, {"frequency_cm-1": 331, "symmetry": "B1g", "allowed_in": "Raman", "gruneisen_parameter": 1.42, "slope_cm-1_per_GPa": 3.6, "kinetic_energy_and_motion": "Si 92%"}, {"frequency_cm-1": 341, "symmetry": "Ag", "allowed_in": "Raman", "gruneisen_parameter": 1.19, "slope_cm-1_per_GPa": 3.1, "kinetic_energy_and_motion": "Si 100%; stretches Si–Si"}, {"frequency_cm-1": 455, "symmetry": "B3g", "allowed_in": "Raman", "gruneisen_parameter": 1.21, "slope_cm-1_per_GPa": 4.2, "kinetic_energy_and_motion": "Si 97%; stretches Si–Si"}], "bulk_modulus_GPa": 132, "percent_change_of_axes_for_1_percent_of_volume": {"a": 0.28, "b": 0.49, "c": 0.22}}, "structure": {"cell": {"a": 3.655, "b": 14.587, "c": 3.642}, "sites": [["Hf", "4c", 0, 0.1058, 0.25], ["Si", "4c", 0, 0.4468, 0.25], ["Si", "4c", 0, 0.7498, 0.25]], "relaxed_in": "r²SCAN", "starting_structure": "a measured one from the Crystallography Open Database"}, "ground_state": {"method": "r²SCAN", "program": "dft", "energy_above_hull_meV_per_atom": 10, "magnetic_order": "none"}, "notes_on_the_results": {"notes": ["If it's really a metal, free electrons largely hide the infrared lines.", "A separate calculation of its harmonic spectrum, by frozen waves, found no imaginary mode at its own wavevectors."]}, "run_times": {"this_property": ["r²SCAN relaxation in a fixed cell, 6 runs (6 atoms, 896 k-points): from 8 s (1 step) to 36 s (3 steps) on 16 vCPUs (AMD EPYC), summing to 95 s.", "r²SCAN DFPT Γ-point phonons with their ground state, 3 runs (6 atoms, 896 k-points): 5.2 to 7.1 min each on 16 vCPUs (AMD EPYC), summing to 19 min.", "Together these used 5.4 vCPU-hours."]}}